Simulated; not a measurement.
{"formula": "Ba4Hg3Tl", "space_group": "I4/mmm", "property": "orbital make-up of the electronic states", "method": {"name": "r²SCAN, with Löwdin's projections of the states", "program": "our DFT code", "known_error": "In our tests on 61 crystals, our DFT code and VASP agreed within 0.05 eV on a centre and 1 point on a share nine times in ten, but another choice of orbitals often changes a share by 10 to 60% of itself, and typically moves a centre by 0.1 eV, or by 0.3 for an early metal's d and 0.7 for a metal's p."}, "notes": ["Our DFT code projects the states on free atoms' orbitals, made orthogonal by Löwdin's method, and our own script averages over energy, so counts and shares are approximate.", "A shell's centre is the mean energy of the middle 80% of its filled states, over all its element's atoms, and its marks are the means around their 10% and 90% points. Its count includes its share of the bonds, so a formally empty shell has one too.", "Energies are from the Fermi level, and states are counted down to −17 eV. A shell may have gaps between its marks, so its centre is a mean and needn't be a level. Weight in a distant band can pull a mark far out, and the centre too.", "Densities of states are of both spins, and are converged to about 5%, except beside narrow peaks and in dips. Those at the Fermi level are averaged over about 0.1 eV, so beside a steep edge they take in its tail.", "The rest of the states lies in shells that aren't named, such as most elements' outer s, or in no orbital, as between the atoms. Most metals' empty p shells aren't projected on, so their neighbours' counts and shares take in part of that weight.", "The empty d shell of Ba is projected on for the shares, and not for the counts.", "The d shell of Ba is wide enough to take in part of the neighbours' states, so its weight at the Fermi level can be too high.", "These states are calculated without spin–orbit coupling, which would split Ba 5p, Hg 5d and Tl 6p."], "structure": {"cell": {"a": 5.93, "c": 16.735}, "sites": [["Ba", "8g", 0, 0.5, 0.1262], ["Hg", "2a", 0, 0, 0], ["Hg", "4e", 0, 0, 0.2509], ["Tl", "2b", 0, 0, 0.5]], "relaxed_in": "r²SCAN", "starting_structure": "a calculated one from the Alexandria database"}, "values": {"filled_shells": {"Ba 5p": {"electrons_per_atom": 6.0, "centre_eV": -14.3, "lower_mark_eV": -14.5, "upper_mark_eV": -14.1}, "Hg 5d": {"electrons_per_atom": 10.0, "centre_eV": -7.49, "lower_mark_eV": -7.6, "upper_mark_eV": -7.4}, "Tl 6s": {"electrons_per_atom": 1.8, "centre_eV": -6.33, "lower_mark_eV": -6.9, "upper_mark_eV": -5.1}, "Tl 6p": {"electrons_per_atom": 3.2, "centre_eV": -0.84, "lower_mark_eV": -4.6, "upper_mark_eV": -0.2}}, "states_at_the_fermi_level_per_eV_per_atom": 0.7, "mean_states_per_eV_per_atom_in_ranges_from_the_fermi_level": {"−1.5 to 0 eV": 0.71, "−0.3 to 0 eV": 0.69, "0 to 0.3 eV": 0.65, "0 to 1.5 eV": 0.71}, "shares_at_the_fermi_level_percent": {"Ba 5d": 52, "Tl 6p": 21, "Tl 6s": 1, "Hg 5d": 1, "the rest": 26}, "states_at_the_fermi_level_per_eV_per_atom_of_its_element": {"Ba 5d": 0.73, "Hg 5d": 0.013, "Tl 6s": 0.04, "Tl 6p": 1.17}}, "ground_state": {"method": "r²SCAN", "program": "our DFT code", "energy_above_hull_meV_per_atom": 1, "magnetic_order": "none"}, "notes_on_the_results": {"notes": ["Within 1.5 eV of the Fermi level the density of states, per eV and atom and averaged over about 0.1 eV, is highest (1.17) at −0.50 eV. It stays above half of that from −1.13 to +1.23 eV. Within 1.5 eV of the Fermi level it is lowest (0.19) at the lower end of that range."]}, "run_times": {"this_property": ["Our DFT code, r²SCAN single point with density of states, 2 runs (8 atoms, 7×7×7 k-mesh, 12×12×12 k-mesh for the density of states): 28 to 32 s each on 16 vCPUs (Intel Xeon).", "Of these, the runs added for the analysis of the shells (methods run: r²SCAN) used 7.5 vCPU-minutes.", "Of these, the runs added for the analysis of the Fermi level (methods run: r²SCAN) used 8.5 vCPU-minutes.", "A calculation may also rest on runs that weren't added for it."]}}